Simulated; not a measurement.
{"formula": "Ca5Ag2Bi", "space_group": "I4/mcm", "property": "plasma frequency and Fermi velocity", "method": {"name": "r²SCAN", "program": "The DFT code and BoltzTraP2 26.3.1", "known_error": "In our tests on 28 metals, its plasma frequencies missed the measured ones by 13% in the median and were mostly too high, most of all in the magnets Fe and FeSn, at 1.7 and 2.6 times the measured."}, "notes": ["BoltzTraP2 interpolated the bands from 728 irreducible k-points. The sums over the Fermi surface are at 300 K, without spin–orbit coupling. The plasma frequency is Drude's, unscreened. All electrons are taken to have one mean free path λ, which isn't calculated. Correlations that make electrons heavier are left out.", "These are the figures of the magnetic order that is given, and can change much with that order."], "caution": "The crystal's structure or ground state is in some doubt; see the notes after the results.", "structure": {"cell": {"a": 8.08, "c": 14.941}, "sites": [["Ca", "4c", 0, 0, 0], ["Ca", "16l", 0.1685, 0.6685, 0.1412], ["Ag", "8h", 0.377, 0.877, 0], ["Bi", "4a", 0, 0, 0.25]], "relaxed_in": "r²SCAN", "starting_structure": "a calculated one, made by putting other elements into a structure from the Materials Project or the Crystallography Open Database and relaxing it with the learned potential PET-OMat"}, "values": {"plasma_frequency_eV": 2.1, "rms_fermi_velocity_1e5_m_per_s": 3.28, "resistivity_times_mean_free_path_1e-16_ohm_m2": 39.1, "lowest_plasma_frequency_eV": 2.07, "highest_plasma_frequency_eV": 2.15, "resistivity_times_mean_free_path_along_best_axis_1e-16_ohm_m2": 38.4, "resistivity_times_mean_free_path_along_worst_axis_1e-16_ohm_m2": 39.4, "spin_polarisation_of_current_percent": 21}, "ground_state": {"method": "r²SCAN", "program": "dft", "energy_above_hull_meV_per_atom": 25, "magnetic_order": "ferromagnetic"}, "notes_on_the_results": {"notes": ["The plasma frequency is 2.07 eV in the ab plane and 2.15 along c, with a root mean square of 2.10.", "The resistivity times λ is 39.4 × 10⁻¹⁶ Ω m² in the ab plane and 38.4 along c, with a harmonic mean of 39.1.", "The mean plasma frequency is 1.63 eV for the majority spin and 1.31 eV for the minority spin, which add in squares. In these sums the two spins have 0.30 and 0.18 states per eV and atom, with root-mean-square velocities of 3.22 and 3.37 × 10⁵ m/s. With one relaxation time, the current's spin polarisation is 21%, in favour of the majority spin.", "The remaining notes are on the crystal's structure and ground state.", "DFT often gives a metal weak moments that the real one lacks, so this one's may not be real."]}, "run_times": {"this_property": ["r²SCAN single point with band energies, 10 runs (16 atoms, 200 k-points, spin-polarised): from 31 s (bands at 22 k-points) to 2.4 min (bands at 320 k-points) on 16 vCPUs (AMD EPYC), summing to 15 min.", "BoltzTraP2, band interpolation and Boltzmann transport, 5 runs (16 atoms, 18 bands): from 4 s (22 irreducible k-points) to 10 s (728 irreducible k-points) on 4 vCPUs (Intel Xeon), summing to 26 s.", "Together these used 3.9 vCPU-hours."]}}